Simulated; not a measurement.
{"formula": "InGe2TaO8", "space_group": "I-4m2", "property": "electric field gradients and quadrupole couplings", "method": {"name": "r²SCAN", "program": "dft", "known_error": "In our tests on 74 crystals, 83 quadrupole couplings of various elements lay typically 10% from the measured ones, and within 25% four times in five, though small ones can be far off."}, "notes": ["The gradients are for atoms at rest. Vzz is the tensor's principal value of largest size. A coupling is the size of eQVzz/h, for the isotope's tabulated quadrupole moment Q (Stone, IAEA, INDC(NDS)-0833, 2021). A site's number counts its element's sites in the structure's order.", "Spin–orbit coupling is left out, which can move the gradients at and beside In and Ta. In our tests it moved some heavy elements' by next to nothing, and Bi's in Bi₂Se₃ by over half.", "The remaining notes are on the crystal's structure and ground state.", "In a wide-gap oxide of Ti, V, Nb, Ta, Mo or W, the gap in r²SCAN is typically 0 to 15% below the measured edge of absorption, by our tests."], "structure": {"cell": {"a": 6.61, "c": 6.259}, "sites": [["In", "2a", 0, 0, 0], ["Ge", "2b", 0, 0, 0.5], ["Ge", "2c", 0, 0.5, 0.25], ["Ta", "2d", 0, 0.5, 0.75], ["O", "8i", 0.199, 0, 0.317], ["O", "8i", 0.3191, 0, 0.9537]], "relaxed_in": "r²SCAN", "starting_structure": "a calculated one from the Alexandria database"}, "values": {"sites": {"In": {"Vzz_1e21_V_per_m2": 13.4, "asymmetry": 0.0, "Vzz_axis": "along c", "isotope": "115In", "quadrupole_coupling_size_MHz": 251, "highest_NQR_line_MHz": 41.8}, "Ge1": {"Vzz_1e21_V_per_m2": -2.44, "asymmetry": 0.0, "isotope": "73Ge", "quadrupole_coupling_size_MHz": 11.6, "highest_NQR_line_MHz": 1.93}, "Ge2": {"Vzz_1e21_V_per_m2": -10.1, "asymmetry": 0.0, "isotope": "73Ge", "quadrupole_coupling_size_MHz": 47.8, "highest_NQR_line_MHz": 7.96}, "Ta": {"Vzz_1e21_V_per_m2": 13.5, "asymmetry": 0.0, "isotope": "181Ta", "quadrupole_coupling_size_MHz": 1036, "highest_NQR_line_MHz": 222}, "O1": {"Vzz_1e21_V_per_m2": 9.98, "asymmetry": 0.29, "isotope": "17O", "quadrupole_coupling_size_MHz": 6.18, "highest_NQR_line_MHz": 1.82}, "O2": {"Vzz_1e21_V_per_m2": -9.22, "asymmetry": 0.75, "isotope": "17O", "quadrupole_coupling_size_MHz": 5.71, "highest_NQR_line_MHz": 1.57}}}, "ground_state": {"method": "r²SCAN", "program": "dft", "energy_above_hull_meV_per_atom": 92, "magnetic_order": "none"}, "notes_on_the_results": {"notes": ["By Löwdin's projections, In's p orbital along the axis of Vzz holds 0.35 electrons, and the two across it 0.40 each on average. These counts move charge from anions to cations, so they compare only between sites with like neighbours, and to about 0.03 electron. In our tests an imbalance of under 0.2 electron followed the gradient poorly."]}, "run_times": {"this_property": ["r²SCAN single point with electric field gradients (12 atoms, 256 k-points): 13 s on 4 vCPUs (AMD EPYC).", "r²SCAN single point (12 atoms, 256 k-points): 17 s on 4 vCPUs (AMD EPYC).", "Together these used 2.0 vCPU-minutes."]}}